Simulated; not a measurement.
{"formula": "Ag2Au2Ga", "space_group": "Cmcm", "property": "plasma frequency and Fermi velocity", "method": {"name": "r²SCAN", "program": "The DFT code and BoltzTraP2 26.3.1", "known_error": "In our tests on 28 metals, its plasma frequencies missed the measured ones by 13% in the median and were mostly too high, most of all in the magnets Fe and FeSn, at 1.7 and 2.6 times the measured."}, "notes": ["BoltzTraP2 interpolated the bands from 1368 irreducible k-points. The sums over the Fermi surface are at 300 K, without spin–orbit coupling. The plasma frequency is Drude's, unscreened. All electrons are taken to have one mean free path λ, which isn't calculated. Correlations that make electrons heavier are left out."], "values": {"plasma_frequency_eV": 6.89, "rms_fermi_velocity_1e5_m_per_s": 10.1, "resistivity_times_mean_free_path_1e-16_ohm_m2": 11.1, "lowest_plasma_frequency_eV": 6.39, "highest_plasma_frequency_eV": 7.42, "resistivity_times_mean_free_path_along_best_axis_1e-16_ohm_m2": 9.91, "resistivity_times_mean_free_path_along_worst_axis_1e-16_ohm_m2": 12.3}, "structure": {"cell": {"a": 4.71, "b": 13.394, "c": 5.65}, "sites": [["Ag", "4a", 0, 0, 0], ["Ag", "4c", 0, 0.197, 0.25], ["Au", "4c", 0, 0.5877, 0.25], ["Au", "4c", 0, 0.8106, 0.25], ["Ga", "4c", 0, 0.3967, 0.25]], "relaxed_in": "r²SCAN", "starting_structure": "a calculated one from the Alexandria database"}, "ground_state": {"method": "r²SCAN", "program": "dft", "energy_above_hull_meV_per_atom": 65, "magnetic_order": "none"}, "notes_on_the_results": {"notes": ["The plasma frequency is 7.42 eV along a, 6.84 along b and 6.39 along c, with a root mean square of 6.89. On their own k-mesh, these sums have 0.32 states per eV and atom at the Fermi level.", "The resistivity times λ is 9.91 × 10⁻¹⁶ Ω m² along a, 11.4 along c and 12.3 along b, with a harmonic mean of 11.1."]}, "run_times": {"this_property": ["r²SCAN single point with band energies (10 atoms, 240 k-points, bands at 80 k-points): 37 s on 4 vCPUs (Intel Xeon).", "r²SCAN single point with band energies, 7 runs (10 atoms, 240 k-points): from 9 s (bands at 216 k-points) to 45 s (bands at 320 k-points) on 16 vCPUs, summing to 3.1 min.", "BoltzTraP2, band interpolation and Boltzmann transport, 4 runs (10 atoms, 6 bands): from 12 s (80 irreducible k-points) to 24 s (1,368 irreducible k-points) on 4 vCPUs (AMD EPYC), summing to 64 s.", "Together these used 56 vCPU-minutes."]}}